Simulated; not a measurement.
{"formula": "Pd2Pt2Zn", "space_group": "Immm", "property": "relaxed structure and formation energy", "method": {"name": "r²SCAN", "program": "our DFT code", "known_error": "On alloys and other crystals with few anions or none in our tests, it missed measured formation enthalpies by 0.05 eV per atom and volumes by 1.5% on average. Its competing phases and elements may have used any of our builds. Put on one zero, their energies agreed within 0.13 meV per atom in nine of ten, but about one magnetic run in fifty ended in another state."}, "notes": ["A learned potential took the relaxation's first steps, and DFT finished it. No distortion of lower symmetry was looked for, except any that an order of spins or orbitals brings, so the crystal may be unstable against one.", "The values with spin–orbit coupling rest on a further run, with no atom moved. All the others leave it out. In our tests on six compounds, our DFT code and VASP differed by 0.01 eV per atom on average in the coupling's effect on the formation energy.", "The hull is built from a list of measured and predicted phases of these elements, in the same method. Most of those were relaxed by a learned potential and then loosely by DFT, which in a few left the potential's cell as it was.", "In our tests the cohesive energies of 22 transition metals missed by 0.4 eV per atom on average, and a compound carries its elements' errors in proportion.", "The states at the Fermi level are averaged over about 0.1 eV.", "The formation energy is relative to fcc Pd (ferromagnetic in r²SCAN, unlike the real metal; the moments lower that metal by about 10 meV per Pd atom), fcc Pt and hcp Zn.", "Our list of phases has no other structure of this formula, so none was compared."], "values": {"formation_energy_eV_per_atom": -0.272, "energy_above_hull_meV_per_atom": 43, "cohesive_energy_eV_per_atom": 4.48, "band_gap_eV": 0.0, "states_at_fermi_level_per_eV_per_atom": 0.96, "unenhanced_sommerfeld_coefficient_mJ_per_K2_per_mol_of_atoms": 2.26, "density_g_per_cm3": 15.04, "volume_Å3_per_atom": 14.75, "magnetic_order": "none", "formation_energy_with_spin_orbit_eV_per_atom": -0.259, "band_gap_with_spin_orbit_eV": 0.0, "states_at_fermi_level_with_spin_orbit_per_eV_per_atom": 0.97, "dimensions_of_bonding": 3, "is_polar": false, "nearest_neighbours_Å": {"Pt–Pt": 2.66, "Pt–Zn": 2.72, "Pd–Pd": 2.75}, "neighbours": {"Pd": "6 Pd (4 at 2.75 and 2 at 2.77 Å), 1 Zn at 2.76 Å and 5 Pt (4 at 2.77 and 1 at 2.80 Å) [cuboctahedron]", "Pt": "3 Pt (1 at 2.66 and 2 at 2.77 Å), 4 Zn at 2.72 Å and 5 Pd (4 at 2.77 and 1 at 2.80 Å) [cuboctahedron]", "Zn": "8 Pt at 2.72 Å, 2 Pd at 2.76 Å and 2 Zn at 2.77 Å [cuboctahedron]"}, "lowest_mixture_of_other_formulas": [{"formula": "Pd2Pt3Zn", "space_group": "Fddd", "share_of_atoms": 0.8, "formation_energy_eV_per_atom": -0.274, "structure_is_by_analogy": true}, {"formula": "Pd2Zn", "space_group": "Pnma", "share_of_atoms": 0.2, "formation_energy_eV_per_atom": -0.48, "structure_is_from": "the Materials Project"}], "energy_above_that_mixture_meV_per_atom": 43}, "structure": {"cell": {"a": 2.774, "b": 3.86, "c": 13.78}, "sites": [["Pd", "4i", 0, 0, 0.2], ["Pt", "4i", 0, 0, 0.4034], ["Zn", "2a", 0, 0, 0]], "relaxed_in": "r²SCAN", "before_relaxation": {"source": "a calculated one from the Alexandria database", "space_group": "Immm", "cell": {"a": 2.79, "b": 3.917, "c": 13.885}, "sites": [["Pd", "4i", 0, 0, 0.1995], ["Pt", "4i", 0, 0, 0.4031], ["Zn", "2a", 0, 0, 0]]}}, "notes_on_the_results": {"notes": ["No lower state came from starting with parallel or opposed spins."]}, "run_times": {"relaxation_and_ground_state": ["The learned potential PET-MAD, first guess at the structure, which DFT may not use (5 atoms): 15 s on 4 vCPUs (AMD EPYC).", "Our DFT code, r²SCAN single point, 13 runs: from 8 s (5 atoms, 405 k-points, light settings) to 30 s (10 atoms, 240 k-points, spin-polarised, light settings) on 4 vCPUs (AMD EPYC), summing to 3.1 min.", "Our DFT code, r²SCAN single point, 4 runs (10 atoms, 240 k-points, spin-polarised, light settings): 9 to 14 s each on 16 vCPUs (AMD EPYC), summing to 45 s.", "Our DFT code, r²SCAN relaxation (5 atoms, 480 k-points, 5 steps): 14 s on 4 vCPUs (AMD EPYC).", "Our DFT code, r²SCAN single point with band energies (5 atoms, 560 k-points, bands at 535 k-points): 29 s on 4 vCPUs (AMD EPYC).", "Our DFT code, r²SCAN single point with density of states (5 atoms, 384 k-points, 3,072-point k-mesh for the density of states): 23 s on 4 vCPUs (AMD EPYC).", "Our DFT code, r²SCAN+SOC single point with density of states (5 atoms, 384 k-points, 3,072-point k-mesh for the density of states): 24 s on 16 vCPUs (AMD EPYC).", "Together these used 36 vCPU-minutes."]}}